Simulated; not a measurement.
{"formula": "K2PaF7", "space_group": "C2/c", "property": "effective masses", "method": {"name": "r²SCAN without spin–orbit coupling or phonons, as the bare bands' conductivity masses, averaged over each edge's carriers at 300 K", "program": "The DFT code and BoltzTraP2 26.3.1"}, "notes": ["A carrier's mass is the harmonic mean over directions.", "The distance to the next band is the least at one k-point, among the states within 0.1 eV of the edge.", "A density-of-states mass gives the effective density of states at 300 K, and can lie under the conductivity mass where a band isn't parabolic.", "Values are capped at 50 mₑ. A heavier mass is only rough, and the interpolation's noise can make it far too light.", "In reality an actinide's 5f bands are much changed by spin–orbit coupling and by correlation, which are left out, so the figures for any edge that is made of them are only a rough guide.", "Coordinates of k are in the reciprocal axes of the conventional cell.", "The remaining notes are on the crystal's structure and ground state.", "Few compounds of Pa have been made, so a missing competing phase is likelier than usual.", "Where empty 5f levels set the gap, that in r²SCAN can be far narrower than a hybrid functional's, and we haven't tested it against measurement.", "With spin–orbit coupling a gap in r²SCAN is usually too narrow, so it needn't be nearer the real one than the gap without."], "caution": "Some of these results are doubtful; see the notes after them.", "values": {"electron_mass_mₑ": "over 50", "electron_masses_by_direction_mₑ": {"along c": 22, "along b": "over 50", "normal to the bc plane": "over 50"}, "electron_density_of_states_mass_mₑ": 37, "effective_density_of_conduction_states_at_300_K_per_cm3": 5.6e+21, "conduction_bottom_at": "zone-boundary point k = (0.5, 0.5, 0)", "distance_to_the_next_conduction_band_eV": 0.0, "hole_mass_mₑ": 15, "hole_masses_by_direction_mₑ": {"at 7° from the normal to the ab plane": 7.2, "at 7° from a": 29, "along b": 33}, "hole_density_of_states_mass_mₑ": 17, "effective_density_of_valence_states_at_300_K_per_cm3": 1.8e+21, "valence_top_at": "zone-boundary point k = (1, 0, 0)", "distance_to_the_next_valence_band_eV": 0.0}, "structure": {"cell": {"a": 13.697, "b": 6.71, "c": 8.14, "beta": 125.32}, "sites": [["K", "8f", 0.1758, 0.008, 0.2479], ["Pa", "4e", 0, 0.5243, 0.25], ["F", "4e", 0, 0.8516, 0.25], ["F", "8f", 0.0766, 0.3647, 0.068], ["F", "8f", 0.1142, 0.2768, 0.4342], ["F", "8f", 0.1783, 0.3828, 0.8539]], "relaxed_in": "r²SCAN", "starting_structure": "a measured one from the Crystallography Open Database"}, "ground_state": {"method": "r²SCAN", "program": "dft", "energy_above_hull_meV_per_atom": 0, "magnetic_order": "none"}, "notes_on_the_results": {"notes": ["The conduction band comes within 0.02 eV of its bottom at the zone-boundary point k = (1, 0, 0) too.", "Electrons, whose edge lies at the zone-boundary point k = (0.5, 0.5, 0): 22.3 mₑ along c, 2100 along b and over 2200 normal to the bc plane, with a harmonic mean of 65. Their band comes within 0.02 eV of that edge at the zone-boundary point k = (1, 0, 0), where the gap counts as direct. Their density-of-states mass, with all bands and valleys, is 37.0 mₑ. At the edge's own wavevector, the next band lies 0.08 eV higher. Among the states within 0.1 eV of the edge, that vertical distance falls to zero."], "on_the_method": {"known_error": "We have no test on bands as narrow as its electrons' and holes', whose masses depend strongly on the functional, and whose real carriers often hop as small polarons."}}, "run_times": {"this_property": ["r²SCAN single point with band energies, 5 runs (20 atoms, 36 k-points): from 11 s (bands at 55 k-points) to 34 s (bands at 320 k-points) on 16 vCPUs (AMD EPYC), summing to 2.1 min.", "r²SCAN single point with band energies (20 atoms, 36 k-points, bands at 1 k-point): 24 s on 4 vCPUs (AMD EPYC).", "BoltzTraP2, band interpolation and Boltzmann transport (20 atoms, 21 bands, 572 irreducible k-points): 15 s on 4 vCPUs (AMD EPYC).", "Together these used 37 vCPU-minutes."]}}